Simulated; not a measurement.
{"formula": "DyAg2In", "space_group": "Fm-3m", "property": "phonon-limited electrical resistivity", "method": {"name": "Harmonic phonons and their coupling to the electrons by linear response in r²SCAN, without spin–orbit coupling, and then the Boltzmann equation, whose result our own script scales to the converged plasma energy", "program": "our DFT code", "known_error": "In our tests it gave 0.35 to 1.6 times the measured resistivities of 37 compounds, and typically 0.85 times, but no crystal in those tests has 4f moments."}, "notes": ["The mesh of phonons stands for a supercell 12 Å wide. The electrons' smearing of 0.4 eV, with which the phonons were calculated, can hide a weak charge-density wave. For the sums over the Fermi surface, the phonons and their coupling were interpolated onto a much denser mesh.", "The wire is a square one along an edge of the cubic cell, whose walls scatter every electron diffusely. Wires in other directions may differ: in our two tests on cubic metals, they gave up to 7% more in NiAl, and about twice as much in ReO₃.", "The 4f moments of Dy, which would scatter the carriers too, are left out.", "In our tests on 20 superconductors, λ in r²SCAN was typically 1.5 times the value inferred from experiment.", "The remaining notes are on the crystal's structure and ground state.", "Dy is calculated as trivalent, with its 4f electrons held in the core, so their moment and levels are left out. Its PAW file is pslibrary's, regenerated with an added f projector that was set by agreement with VASP."], "caution": "Some of these results are doubtful; see the notes after them.", "values": {"resistivity_300K_microohm_cm": 20, "resistivity_rise_300K_percent_per_K": 0.34, "resistivity_77K_microohm_cm": 4.5, "resistivity_of_8nm_wire_along_best_of_three_axes_300K_microohm_cm": 36, "current_weighted_mean_free_path_300K_nm": 8.4, "drude_lifetime_300K_fs": 9.8, "electronic_thermal_conductivity_by_wiedemann_franz_300K_W_per_m_K": 36, "plasma_energy_eV": 4.9, "root_mean_square_fermi_speed_1e6_m_per_s": 0.75, "states_of_both_spins_at_fermi_level_per_eV_per_atom": 0.35, "electron_phonon_coupling_lambda": 0.39, "transport_electron_phonon_coupling": 0.43, "phonon_energy_below_which_half_of_the_transport_coupling_lies_meV": 6.8, "phonon_energy_below_which_half_of_the_resistivity_at_77K_lies_meV": 6.0}, "structure": {"cell": {"a": 6.93}, "sites": [["Dy", "4a", 0, 0, 0], ["Ag", "8c", 0.25, 0.25, 0.25], ["In", "4b", 0.5, 0.5, 0.5]], "relaxed_in": "r²SCAN", "starting_structure": "a measured one from the Crystallography Open Database"}, "ground_state": {"method": "r²SCAN", "program": "our DFT code", "energy_above_hull_meV_per_atom": 0, "magnetic_order_without_4f_moments": "none"}, "notes_on_the_results": {"notes": ["The density of states is averaged over much less than 0.1 eV, and a mean over that range differs from it.", "In μΩ cm, the resistivity is 1207 times the transport coupling, λ_tr, over the square of the plasma energy in eV, times 0.99 for how fully 300 K excites the phonons, and times 0.96 for the rest: the current favours the states that scatter least, and the bands change within kT of the Fermi level. The rise with temperature and the value at 77 K are by Ziman's formula, which at 77 K lay 10 to 80% above the full Boltzmann equation in our tests.", "The mean free path isn't scaled to the converged plasma energy, and its convergence with the mesh for the Fermi surface wasn't checked. With an eighth of the points on the mesh for the Fermi surface, the resistivity comes out within 1%, and the wire's differs by under 1%. The full mesh's density of states is within 3% of the converged one. The phonons' own mesh wasn't refined. At q = (0.5, 0.5, 0.5) in the reciprocal axes of the cell that is given, where a distortion would double the primitive cell, the phonons are merely interpolated, so an instability there could be missed."]}, "run_times": {"this_property": ["Our DFT code, r²SCAN single point (4 atoms, 5×5×5 k-mesh): 6 s on 4 vCPUs (Intel Xeon).", "Our DFT code, r²SCAN relaxation, 2 runs (4 atoms): 9 s (432 k-points, 4 steps) and 13 s (14×14×14 k-mesh, 3 steps) on 4 vCPUs (Intel Xeon).", "Our DFT code, r²SCAN DFPT electron–phonon coupling with its ground state, Boltzmann resistivity and Eliashberg equations (4 atoms, 432 k-points, 16-point q-mesh, 8,192-point fine k- and q-mesh): 4.9 min on 16 vCPUs (AMD EPYC).", "Together these used 81 vCPU-minutes."]}}